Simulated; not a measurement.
{"formula": "CeTl3", "space_group": "Pm-3m", "property": "a calculation that gave no result", "of": {"calculation": "relaxation and ground state"}, "method": {"name": "r²SCAN", "program": "dft"}, "structure": {"cell": {"a": 4.806}, "sites": [["Ce", "1a", 0, 0, 0], ["Tl", "3c", 0, 0.5, 0.5]], "relaxed_in": null, "starting_structure": "a calculated one from the Materials Project"}, "notes_on_the_results": {"notes": ["The electrons settled in another state when the bands were calculated."]}, "run_times": {"relaxation_and_ground_state": ["r²SCAN single point, 10 runs: from 6 s (4 atoms, 500 k-points, light settings) to 2.0 min (8 atoms, 384 k-points, spin-polarised) on 4 vCPUs (AMD EPYC), summing to 6.7 min.", "r²SCAN single point (8 atoms, 384 k-points, spin-polarised): 69 s on 16 vCPUs (AMD EPYC).", "r²SCAN relaxation (4 atoms, 500 k-points, spin-polarised, 4 steps): 26 s on 4 vCPUs (AMD EPYC).", "r²SCAN relaxation, 4 runs (spin-polarised): from 28 s (8 atoms, 160 k-points, 4 steps) to 2.7 min (8 atoms, 160 k-points, 5 steps) on 16 vCPUs (AMD EPYC), summing to 5.8 min.", "r²SCAN single point with band energies, 5 runs (8 atoms, 384 k-points, bands at 118 k-points, spin-polarised): 25 s to 2.0 min each on 16 vCPUs (AMD EPYC), summing to 3.8 min.", "Together these used 3.3 vCPU-hours."]}}